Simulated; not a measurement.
{"formula": "GdFeO3", "space_group": "Pnma", "property": "relaxed structure and ground state", "method": {"name": "optB88-vdW", "program": "VASP 6.6.1", "in_general": "The crystal is relaxed with density functional theory in VASP, a plane-wave PAW code, using optB88-vdW, a nonlocal van der Waals functional, with spin. DFT starts from a learned potential's guess (PET-MAD or PET-OMat) where that lies near the starting structure, and from the starting structure too where the guess goes far. A few collinear magnetic orders are tried wherever a moment survives, and the relaxation keeps the starting symmetry unless such an order lowers it. All this is at 0 K, for perfectly ordered crystals, without zero-point energy, spin–orbit coupling or a Hubbard U. VASP gives the energies, forces and stresses, and our own optimiser moves the atoms and the cell, with the stress corrected for the finite cutoff.", "caveats": ["This functional's exchange is a GGA's, which makes a magnetic insulator's gap far too narrow, or closes it. In our test rev-vdW-DF2 gave NiCl₂ 1.0 eV, where HSE06 gave 4.2."]}, "notes": ["This functional's exchange is a GGA's, which makes a magnetic insulator's gap far too narrow, or closes it. In our test rev-vdW-DF2 gave NiCl₂ 1.0 eV, where HSE06 gave 4.2."], "values": {"volume_Å3_per_atom": 11.57, "density_g_per_cm3": 7.5, "formation_energy_eV_per_atom": -2.664, "band_gap_eV": 0.54, "least_direct_gap_eV": 0.54, "magnetic_order": "antiferromagnetic", "net_spin_moment_μB_per_formula_unit": 0.0, "largest_atomic_spin_moment_μB": 6.79}, "structure": {"cell": {"a": 5.667, "b": 7.653, "c": 5.335}, "sites": [["Gd", "4c", 0.0685, 0.25, 0.4821], ["Fe", "4a", 0, 0, 0], ["O", "4c", 0.4657, 0.25, 0.6045], ["O", "8d", 0.1963, 0.5537, 0.6948]], "relaxed_in": "optB88-vdW", "starting_structure": "a measured one from the Crystallography Open Database", "before_relaxation": {"space_group": "Pnma", "cell": {"a": 5.609, "b": 7.669, "c": 5.349}, "sites": [["Gd", "4c", 0.0629, 0.25, 0.4846], ["Fe", "4a", 0, 0, 0], ["O", "4c", 0.4569, 0.25, 0.6116], ["O", "8d", 0.1979, 0.5521, 0.696]]}}, "measured": ["Measured at an unlisted temperature: a = 5.609 Å, b = 7.669 Å and c = 5.349 Å (Blasco et al., Journal of Solid State Chemistry 179, 898, 2006; COD 1528359). The relaxed volume is 0.6% larger. In the measured cell, the relaxed fractional coordinates put every atom within 0.07 Å of its measured place."], "notes_on_the_results": {"notes": ["Relaxed GdFeO₃: space group Pnma, 20 atoms in the primitive cell, 11.57 Å³ per atom, 7.50 g/cm³", "Neighbours: Gd has 8 O at 2.28 to 2.69 Å [1 more O at 3.18 Å]. Fe has 6 O (2 at 2.00, 2 at 2.01 and 2 at 2.05 Å) [FeO₆ octahedron]. O1 has 2 Fe at 2.00 Å (146° apart) and 2 Gd at 2.28 and 2.34 Å. O2 has 2 Fe at 2.01 and 2.05 Å (146° apart) and 3 Gd (1 at 2.32, 1 at 2.53 and 1 at 2.69 Å). The shortest Gd–Fe distance is 3.11 Å, Gd–Gd 3.76 Å and Fe–Fe 3.83 Å.", "Formation energy: −2.664 eV per atom, from hcp Gd (space group P6_3/mmc, antiferromagnetic in optB88-vdW, unlike the real metal), ferromagnetic bcc Fe (space group Im-3m) and O₂ molecules.", "Magnetism: undecided, since the lowest states are too close to rank with confidence. One has a net moment of 3.5 μB per formula unit, and the results here are for another, which is antiferromagnetic, with no net moment. Fe spins are opposed in all of the Fe–Fe pairs at 3.83 Å and in all at 3.89 Å. Gd spins are opposed in all of the Gd–Gd pairs at 3.76 Å and in all at 3.91 Å. The spins form (011) layers 1.0 to 1.2 Å apart, two up and two down. The pairs of Fe spins that O bridges at over 140° are Fe–O–Fe at 3.83 Å (146°) and 3.89 Å (146°), all opposed. The moments within atomic spheres, whose radii are about 0.4 of each atom's shortest bond and so grow with it, are Gd ±6.79, Fe ±3.51 μB.", "This is the lowest state found from 51 collinear starts. On one structure close to the final one, rougher runs with fewer k-points give the states these energies in meV per Gd or Fe atom, by the share of pairs that are opposed: this order (all of Fe–Fe at 3.83 Å, all at 3.89 Å, all of Gd–Gd at 3.76 Å, all at 3.91 Å and half of Fe–Gd at 3.11 Å), −101; all of Fe–Fe at 3.83 Å, all at 3.89 Å, all of Gd–Gd at 3.76 Å, none at 3.91 Å and half of Fe–Gd at 3.11 Å, −100; all of Fe–Fe at 3.83 Å, all at 3.89 Å, none of Gd–Gd at 3.76 Å, all at 3.91 Å and half of Fe–Gd at 3.11 Å, −100; Fe opposed to Gd (none of Fe–Fe at 3.83 Å, none at 3.89 Å, none of Gd–Gd at 3.76 Å, none at 3.91 Å and all of Fe–Gd at 3.11 Å), −8.8; parallel, 0. With each relaxed and with the full k-points, this state lies 68 meV per Gd or Fe atom below parallel spins. The list leaves out further states, from −56 up. In the list, the states at −8.8 and 0 are metals.", "Band gap (optB88-vdW): 0.54 eV, direct, at the zone-boundary point k = (0, 0.5, 0.5). Here k is in the reciprocal axes of the conventional cell."]}, "run_times": {"this_calculation": ["VASP, optB88-vdW single point, 61 runs (spin-polarised): from 2.6 min (20 atoms, 24 k-points, light settings) to 92 min (40 atoms, 32 k-points, light settings) on 32 vCPUs, summing to 21 h.", "The learned potential PET-OMat, finite-difference Hessian to precondition DFT's relaxation, 11 runs (20 atoms): 10 to 18 s each on 4 vCPUs, summing to 2.4 min.", "VASP, optB88-vdW relaxation, 11 runs (20 atoms, spin-polarised): from 17 min (54 k-points, 7 steps) to 3.1 h (96 k-points, 6 steps) on 32 vCPUs, summing to 12 h.", "VASP, optB88-vdW single point with band energies (20 atoms, 96 k-points, bands at 181 k-points, spin-polarised): 29 min on 32 vCPUs (AMD EPYC).", "Together these used 1064 vCPU-hours."]}}